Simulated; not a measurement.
{"formula": "Mg2SeS", "space_group": "P3m1", "property": "point defect", "of": {"defect": "Se on S's site"}, "method": {"name": "r²SCAN supercell at one k-point, searched from several starting structures in PBEsol, corrected for its size, and set against HSE06's band edges", "program": "VASP 6.6.1, with our DFT code for the band edges and the permittivity, and pydefect 0.10.1 for the correction", "known_error": "This sort of defect wasn't checked systematically, but donors' levels deeper than 0.1 eV were 0.4 eV from measured ones on average, and anion vacancies' 0.6 eV, and localised holes were up to 0.8 eV too deep; formation energies were 0.5 eV off for Schottky and Frenkel pairs, nearly all in halides, and a like calculation of neutral oxygen vacancies was 0.8 eV off."}, "notes": ["Charges from +2 to −2 were calculated, in a supercell of 48 atoms whose images lie 10.6 Å apart. There, at one mean-value k-point, away from Γ, VASP relaxed 17 defect structures with PBEsol, and then, with r²SCAN, the best at each charge that the defect held. A relaxation stops, often at its first step in the second functional, once it is predicted to gain under 4 meV more in the first or 8 meV in the second, and that gain is counted. One that runs out of steps may have up to 50 meV left. The size correction (after Kumagai and Oba) uses a static permittivity of 6.4 to 7.0 by axis.", "Aligned by the mean electrostatic potential, HSE06's valence-band top lies 0.37 eV below r²SCAN's, and its conduction-band bottom 0.04 eV below r²SCAN's, whose gap is 3.52 eV with the supercell's settings. Unless it is said below, a deep level stays put while those edges move, so its depth changes by that edge's shift.", "An electron that might trap itself beside it wasn't sought. Only the nearest neighbours are listed, so longer bonds may be left out. HSE06 often makes so wide a gap too narrow, by a few tenths of an eV or, in the widest, by over 2 eV, so levels may lie further from one edge or both than is given, and one just inside the true gap may be missed. The edges' error also passes into the formation energies of charged states, and of those with a shallow or localised carrier.", "The remaining notes are on the crystal's structure and ground state.", "The gap in r²SCAN is typically 20 to 30% too narrow, by our tests."], "caution": "Some of these results are doubtful; see the notes after them.", "values": {"host_band_gap_eV": 3.86, "stable_charges": [1, 0], "transition_levels": [{"charges": "+1/0", "above_valence_band_eV": 0.33, "below_conduction_band_eV": 3.53, "kind": "hole localised at the defect"}], "formation_energy_with_fermi_level_at_valence_band_top_eV": {"+2": 0.42, "+1": -0.44, "0": -0.11}, "formation_energy_with_fermi_level_in_mid_gap_eV": -0.11, "growth_for_these_energies": {"favours_the_defect": "most", "chemical_potentials_from_elements_at_0_K_eV": {"Se": 0.0, "S": -0.41}, "in_equilibrium_with": ["the phases into which the crystal would decompose, in its place", "solid MgS from the Materials Project", "solid MgSe from the Materials Project"]}, "unpaired_electrons": {"+1": 1, "0": 0}, "capture_of_a_carrier": {"charge_before": 1, "captures": "electron", "zero_phonon_line_eV": 3.53, "relaxation_energy_eV": 1.39, "mean_phonon_energy_meV": 19, "huang_rhys_factor": 74.8, "classical_barrier_to_nonradiative_capture_eV": 0.82, "emission_peak_if_radiative_eV": 2.14, "emission_width_at_300_K_eV": 0.65}}, "structure": {"cell": {"a": 4.123, "c": 6.64}, "sites": [["Mg", "1a", 0, 0, 0], ["Mg", "1b", "1/3", "2/3", 0.4769], ["Se", "1a", 0, 0, 0.6111], ["S", "1b", "1/3", "2/3", 0.1073]], "relaxed_in": "r²SCAN", "starting_structure": "a calculated one from the Open Quantum Materials Database"}, "ground_state": {"method": "r²SCAN", "program": "our DFT code", "energy_above_hull_meV_per_atom": 21, "magnetic_order": "none"}, "notes_on_the_results": {"notes": ["Its formation energy is below zero at every Fermi level, so either the crystal takes up this defect in bulk, or a competing phase that would limit it isn't listed.", "At the level (+1/0) the hole is localised on a single Se (one with 4 Mg neighbours). Its energy is taken from the orbital that it empties, in the distorted cell with that orbital filled, since r²SCAN would spread it out, and moves with the valence-band top from r²SCAN to HSE06.", "At a charge of 0, it has 4 Mg at 2.57 Å, where S had 4 Mg at 2.45 to 2.48 Å. At a charge of +1 the defect has the localised hole. 78% of its orbital is on one Se. The Se's 4 bonds to Mg, of 2.57 Å, lengthen by between 0.05 and 1.24 Å. The Se moves 0.44 Å relative to those neighbours.", "These energies put the crystal 21 meV per atom above its competing phases of other formulas, which is within the functional's error, so it is taken as level with them, which narrows the chemical potentials' range or fixes them.", "At a charge of +1 the defect can capture an electron from the conduction-band bottom, which frees 3.53 eV. The atoms then move, by 6.5 amu^½ Å in mass-weighted distance, and give 1.39 eV to phonons, so the emission peaks at 2.14 eV. Of that relaxation, 0.18 eV is the correction for the cell's size, mostly for the ions' polarisation beyond it. The motion and its forces are only those within the cell. By the forces that set off that motion, the phonons' mean energy is 19 meV, and so the Huang–Rhys factor is 75. That makes the band 0.38 eV wide at half its height in the cold, and 0.65 eV at 300 K. The two states' parabolas cross 0.82 eV up, which is the classical barrier to capture without light. Any error in HSE06's gap passes into these energies. Stiff modes rule the phonons' mean energy, so the Huang–Rhys factor is a lower bound. In our tests in GaN, this method's emission peaks were 0.15 to 0.9 eV too low.", "With the Fermi level less than 0.44 eV above the valence-band top its energy is below zero, so it would form until it had pushed the Fermi level back."]}, "run_times": {"this_property": ["Our DFT code, r²SCAN single point (4 atoms, 144 k-points): 3 s on 4 vCPUs (AMD EPYC).", "Our DFT code, HSE06 single point with band energies (4 atoms, 75 k-points, bands at 1 k-point): 10 s on 16 vCPUs (AMD EPYC).", "Our DFT code, r²SCAN single point with band energies (4 atoms, 240 k-points, bands at 4 k-points): 6 s on 4 vCPUs (AMD EPYC).", "Our DFT code, r²SCAN DFPT Γ-point phonons, permittivity and Born charges with their ground state (4 atoms, 144 k-points, further k-points of its own for the field's response): 18 s on 4 vCPUs (AMD EPYC).", "pydefect, finite-size charge corrections, 21 runs: 2 to 6 s each on 4 vCPUs (AMD EPYC), summing to 64 s.", "Its runs, timed or not, include those on the perfect crystal, and any on an element, but not those behind its hull of competing phases."]}}